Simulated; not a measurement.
{"fragment": "AlH(Me-amd)", "formula": "AlC4H10N2", "abbreviations": {"Me-amd": "N,N'-dimethylacetamidinate, C4H9N2"}, "face": "η₂-CuAl(001)", "about": "Part of a network of reactions for the thermal atomic layer deposition of CuAl on itself. The slab was cut from the crystal at rev-vdW-DF2's lattice (a = 12.064, b = 4.085, c = 6.914 Å), and is 11.3 Å thick, with its lowest 70% of atoms held and Al and Cu outermost. That cell is monoclinic, with β = 124.9°. In rev-vdW-DF2 it had the lowest surface energy of 43 endings of 6 low-index faces that aren't polar, each in its smallest cell, at chemical potentials midway between those of the film's equilibria with its two neighbouring solids. In rev-vdW-DF2's tests of this slab with Cl, CO and an adatom, a finer k-mesh than the energies' moved an energy of adsorption by up to 0.02 eV (1.6%), a wider cell (where the site was the same) by 0.01 eV (1.1%), and more held layers by 0.05 eV (3.6%), where the percentages are of those energies' mean size. The film is taken to be this form of the crystal, though it may grow in another, or be amorphous.", "method": "Plane-wave PAW DFT. rev-vdW-DF2 made the structures and vibrations, from starts that learned potentials proposed, and r²SCAN+rVV10, optB88-vdW and RPBE are single points on those structures. optB88-vdW is close kin to rev-vdW-DF2, so their agreement shows little, and RPBE has no dispersion, so it binds large fragments too weakly. A star marks what is adsorbed. Each fragment is alone in its cell on a clean face, where a film that grows is crowded and rough. Energies are electronic, with no zero-point energy unless they say so. The slab is Al60Cu55, with its lowest 80 atoms held, in a cell of 1.23 nm² by 30 Å, with a dipole correction. Its k-mesh is 2×2 shifted for structures and 3×3 shifted for energies, which are extrapolated from a Gaussian smearing of 0.2 eV. Each energy had a search for lower electronic states. rev-vdW-DF2's also tested for a magnet, and the other methods have spin only where it found one. Free molecules and solids were relaxed in rev-vdW-DF2 too, in cells and meshes of their own, and each method has one cutoff for them and the slab. Atoms count as bonded within 1.22 times the sum of their covalent radii plus 0.1 Å, and hollows of different stacking aren't told apart. Wavenumbers are with the slab held still, so by the reduced mass the stretch of a bond to one of its atoms is too low, by up to about half where that atom is much the lighter.", "search": "The learned potential PET-MAD relaxed 112 starts, which were made by docking it at random sites. It then tried 96 changes to the lowest. Another learned potential relaxed 144 more starts. DFT relaxed 5 of the proposed structures.", "known_errors": ["Against 9 binding energies of H, O and small molecules on Ru, Rh and Ir, derived from measurements, the mean absolute error was 0.33 eV (29% of the mean size) in rev-vdW-DF2, 0.49 (43%) in r²SCAN+rVV10, 0.33 (29%) in optB88-vdW and 0.29 (25%) in RPBE. In rev-vdW-DF2, all of them were too strong. RPBE's error is mostly that of NH₃ and two alkanes, which it binds too weakly or not at all. In rev-vdW-DF2, 7 differences between them of over 0.2 eV (0.61 on average) were 25% off, and 100% had the right sign. So rev-vdW-DF2 missed our pass mark (0.2 eV and 25%, with differences under 50% off and 85% right in sign). Trends between faces are barely tested. No measured case had a halogen, a precursor or a large ligand, or was on Mo or a compound.", "In all 26 whole reactions that were checked against tabulated enthalpies (of metal halides, carbonyls and RuO₄), all four methods put the way from the gaseous precursor to the film too far uphill, by a mean 1.6 to 1.9 eV a molecule (47% to 57% of the mean size). Their spread doesn't show this error, and how it's shared among the steps is unknown.", "A random 75 early fragments were searched again, about three times as hard and from another seed. In rev-vdW-DF2 that found a state over 0.1 eV lower (3% of a mean formation energy) in 6 of them, by at most 0.8 eV. The larger ones among them had had about 50 to 65 starts on PET-MAD, where later ones have 112."], "first_starts_that_became_something_else_on_PET-MAD": {"Al(Me-amd)* + H*": 3, "AlH* + Me-amd*": 2}, "formation_energy_eV": {"reaction": "Al(solid) + 4 CH4(g) + 2 NH3(g) → AlH(Me-amd)* + 6 H2(g)", "rev-vdW-DF2": 1.75, "r²SCAN+rVV10": 2.28, "optB88-vdW": 1.35, "RPBE": 4.07, "range": "2.72 eV, 115% of their mean size (0.93 eV without RPBE)", "signs": "agree"}, "in_rev-vdW-DF2": {"bonded": "Al to 2 Al and 1 Cu; N to 1 Al (×2); C to 1 Al", "bonds_to_the_slab_Å": {"Al1–Cu(s)": [2.41], "Al1–Al(s)": [2.88, 2.88], "N6–Al(s)": [1.98], "C7–Al(s)": [2.08], "N12–Al(s)": [1.98]}, "own_bonds_Å": {"Al1–N6": 1.96, "C2–N6": 1.48, "Al1–C7": 2.52, "N6–C7": 1.55, "C7–C8": 1.52, "Al1–N12": 1.96, "C7–N12": 1.55, "N12–C13": 1.48, "Al1–H17": 1.6}, "bader_charge_e": -1.01, "bader_charges_e": {"Al1": 2.12, "C2": 0.31, "N6": -1.49, "C7": -0.09, "C8": 0.02, "N12": -1.49, "C13": 0.31}, "work_function_eV": {"clean": 4.09, "with_it": 3.8}, "d_band_centre_of_the_bonded_atoms_when_clean_eV": -3.45, "largest_move_of_a_slab_atom_Å": 0.46, "poses_and_their_eV_above_it_on_the_structures_mesh": [["Al to 2 Al and 1 Cu; N to 1 Al (×2); C to 1 Al", 0.0], ["Al to 3 Al and 2 Cu; N to 1 Al; H to 1 Al", 0.42], ["Al to 2 Al and 1 Cu; N to 1 Al (×2)", 0.6], ["Al to 3 Al and 2 Cu; N to 1 Al; H to 1 Al", 0.67], ["Al to 3 Al and 2 Cu; N to 1 Al; H to 1 Al", 0.8]], "structure_Å": "Al1 0.00 0.00 2.16; C2 -1.03 2.76 2.89; H3 -2.09 2.45 2.83; H4 -0.98 3.83 2.63; H5 -0.71 2.63 3.93; N6 -0.26 1.93 1.94; C7 1.27 2.16 1.89; C8 1.75 2.97 3.09; H9 2.85 3.09 3.04; H10 1.33 3.98 3.04; H11 1.49 2.53 4.07; N12 1.82 0.70 1.94; C13 2.91 0.43 2.89; H14 2.64 0.65 3.93; H15 3.83 0.99 2.63; H16 3.16 -0.65 2.83; H17 -0.38 -0.65 3.57; Cu(s) -0.38 -0.64 -0.13; Al(s) -1.19 1.74 0.19; Al(s) 2.10 -0.20 0.19; Al(s) 1.85 3.14 0.15"}, "run_times": ["a search for a fragment's poses with the learned potential PET-MAD (132 atoms): 1,132 s on 16 vCPUs (AMD EPYC).", "relaxations with a learned potential, and not DFT (132 atoms): 46 s on one shared H100.", "rev-vdW-DF2 relaxation of a slab, 6 runs (115 to 132 atoms): 109 to 298 s each on 16 vCPUs (AMD EPYC, Intel Xeon).", "rev-vdW-DF2 single point on a slab, with a search for lower electronic states, 3 runs (115 to 132 atoms): 36 to 590 s each on 16 vCPUs (AMD EPYC).", "r²SCAN+rVV10 single point on a slab, with a search for lower electronic states, 2 runs (115 to 132 atoms): 228 to 262 s each on 16 vCPUs (AMD EPYC).", "optB88-vdW single point on a slab, with a search for lower electronic states, 2 runs (115 to 132 atoms): 135 s each on 16 vCPUs (Intel Xeon).", "RPBE single point on a slab, with a search for lower electronic states, 2 runs (115 to 132 atoms): 60 to 85 s each on 16 vCPUs (AMD EPYC).", "rev-vdW-DF2 force constants of an adsorbate by finite differences in the DFT code, 3 runs (132 atoms): 946 to 2,683 s each on 16 vCPUs (AMD EPYC, Intel Xeon)."]}